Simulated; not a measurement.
{"formula": "Tl2CuInF6", "space_group": "Fm-3m", "property": "relaxed structure and formation energy", "method": {"name": "r²SCAN", "program": "our DFT code", "known_error": "On oxides and halides in our tests, it missed measured formation enthalpies by 0.07 eV per atom and volumes by 1% on average. Its competing phases and elements may have used any of our builds. Put on one zero, their energies agreed within 0.13 meV per atom in nine of ten, but about one magnetic run in fifty ended in another state."}, "notes": ["A learned potential took the relaxation's first steps, and DFT finished it. No distortion of lower symmetry was looked for, except any that an order of spins or orbitals brings, so the crystal may be unstable against one.", "The values with spin–orbit coupling rest on a further run, with no atom moved. All the others leave it out. In our tests on six compounds, our DFT code and VASP differed by 0.01 eV per atom on average in the coupling's effect on the formation energy.", "The hull is built from a list of measured and predicted phases of these elements, in the same method. Most of those were relaxed by a learned potential and then loosely by DFT, which in a few left the potential's cell as it was.", "In our tests the cohesive energies of 22 transition metals missed by 0.4 eV per atom on average, and a compound carries its elements' errors in proportion.", "Without spin–orbit coupling, which lowers free atoms of Tl, Pb, Bi and Po, the cohesive energy is too high.", "Our list of phases has no other structure of this formula, so none was compared.", "r²SCAN puts Cu's and Ag's filled d levels too high, so such a compound's gap is typically 1 to 2 eV too narrow, and can close.", "With spin–orbit coupling a gap in r²SCAN is usually too narrow, so it needn't be nearer the real one than the gap without."], "values": {"formation_energy_eV_per_atom": -2.131, "energy_above_hull_meV_per_atom": 75, "cohesive_energy_eV_per_atom": 3.7, "band_gap_eV": 0.99, "gap_is_direct": true, "least_direct_gap_eV": 0.99, "density_g_per_cm3": 7.41, "volume_Å3_per_atom": 15.72, "magnetic_order": "none", "formation_energy_with_spin_orbit_eV_per_atom": -2.091, "band_gap_with_spin_orbit_eV": 0.86, "least_direct_gap_with_spin_orbit_eV": 0.86, "dimensions_of_bonding": 3, "is_polar": false, "nearest_neighbours_Å": {"In–F": 2.1, "Cu–F": 2.18, "Tl–F": 3.03}, "neighbours": {"Tl": "12 F at 3.03 Å [TlF₁₂ cuboctahedron]", "Cu": "6 F at 2.18 Å [CuF₆ octahedron]", "In": "6 F at 2.10 Å [InF₆ octahedron]", "F": "1 In at 2.10 Å, 1 Cu at 2.18 Å (In–F–Cu 180°) and 4 Tl at 3.03 Å"}, "shortest_distances_of_other_pairs_Å": {"Tl–Cu": 3.71, "Tl–In": 3.71}, "lowest_mixture_of_other_formulas": [{"formula": "Tl2InF5", "space_group": "C2/c", "share_of_atoms": 0.4, "formation_energy_eV_per_atom": -2.404, "structure_is_by_analogy": true}, {"formula": "TlInF4", "space_group": "C2/c", "share_of_atoms": 0.3, "formation_energy_eV_per_atom": -2.555, "structure_is_by_analogy": true}, {"formula": "TlCuF3", "space_group": "I4/mcm", "share_of_atoms": 0.25, "formation_energy_eV_per_atom": -1.91, "structure_is_from": "our own calculations"}, {"formula": "Cu", "share_of_atoms": 0.05}], "energy_above_that_mixture_meV_per_atom": 75}, "structure": {"cell": {"a": 8.567}, "sites": [["Tl", "8c", 0.25, 0.25, 0.25], ["Cu", "4a", 0, 0, 0], ["In", "4b", 0.5, 0.5, 0.5], ["F", "24e", 0.255, 0, 0]], "relaxed_in": "r²SCAN", "before_relaxation": {"source": "a calculated one from the Open Quantum Materials Database", "space_group": "Fm-3m", "cell": {"a": 8.402}, "sites": [["Tl", "8c", 0.25, 0.25, 0.25], ["Cu", "4a", 0, 0, 0], ["In", "4b", 0.5, 0.5, 0.5], ["F", "24e", 0.2493, 0, 0]]}}, "notes_on_the_results": {"notes": ["Through its 12 F, Tl shares faces with 6 Tl, 4 Cu and 4 In, and corners with 12 Tl. Through its 6 F, Cu shares faces with 8 Tl, and corners with 6 In. Through its 6 F, In shares faces with 8 Tl, and corners with 6 Cu.", "The formation energy is relative to hcp Tl, fcc Cu, tetragonal In and F₂ molecules.", "No moments survive from a start with parallel spins.", "The band gap is direct, at X."]}, "run_times": {"relaxation_and_ground_state": ["The learned potential PET-MAD, first guess at the structure, which DFT may not use (10 atoms): 15 s on 4 vCPUs (AMD EPYC).", "Our DFT code, r²SCAN single point, 2 runs (10 atoms, 4×4×4 k-mesh): 4 s and 7 s (spin-polarised) on 4 vCPUs (Intel Xeon).", "Our DFT code, r²SCAN relaxation, 2 runs (10 atoms): 6 s (6×6×6 k-mesh, 2 steps) and 9 s (5×5×5 k-mesh, 6 steps) on 4 vCPUs (Intel Xeon).", "Our DFT code, r²SCAN single point with band energies, 3 runs (10 atoms, 5×5×5 k-mesh): from 6 s (bands at 17 k-points) to 8 s (bands at 47 k-points) on 4 vCPUs (Intel Xeon), summing to 20 s.", "Our DFT code, r²SCAN+SOC single point with band energies (10 atoms, 4×4×4 k-mesh, bands at 9 k-points): 10 s on 4 vCPUs (Intel Xeon).", "Our DFT code, r²SCAN+SOC single point with band energies (10 atoms, 4×4×4 k-mesh, with a search for the band edges over many further k-points): 8 s on 16 vCPUs (Intel Xeon).", "Together these used 6.9 vCPU-minutes."]}}